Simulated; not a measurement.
{"material": "Sr₀.₅Pb₀.₅GeO₃/LaGaO₃ on LaGaO₃(001)", "family": "junctions of perovskite oxides", "design": {"substrate": "LaGaO3", "face": "001", "first": "Sr0.5Pb0.5GeO3", "second": "LaGaO3"}, "junction": "Sr₀.₅Pb₀.₅GeO₃/LaGaO₃ on LaGaO₃(001)", "structure": "perovskite", "substrate": "LaGaO₃", "face": "(001)", "method": {"program": "dft", "version": "0.2.0 for most permittivities and relaxations of superlattices", "settings": "PAW at 520 eV. Each layer is relaxed in r²SCAN as a strained bulk crystal. Its band edges are those of a dielectric-dependent hybrid, which is PBE0 with its share of exact exchange set once to the inverse of the layer's electronic permittivity in r²SCAN. r²SCAN adds the shifts from a finer k-mesh and from spin–orbit coupling. The potentials at the atoms of an r²SCAN superlattice line up the two layers, whose middles are held while the interfaces relax, and the barriers are the mean of its two interfaces'."}, "check_against_measurements": {"summary": "The barrier for holes was compared with five measured junctions (Schafranek et al., 2011; Treske et al., 2015; Baniecki et al., 2017; Kim et al., 2019; Hoffmann et al., 2026), which are too few for a verdict. Two of the five are photoemission values that their authors think 0.3 and 0.4 eV too small, and two more junctions were left out since laboratories disagree. Its mean error was 0.58 eV in a value, more than the measured values' mean size of 0.34 eV, and 0.43 eV in a change between two junctions, which beats predicting no change (0.73 eV) only through one of the five. Two barriers calculated as 1.1 eV were measured as 0.16 and 0.30 eV, and one calculated as −0.54 eV as 0.15 eV. HSE06, which hadn't been chosen beforehand, did better on the same five, with 0.37 eV in a value and 0.16 eV in a change. The barrier for electrons did worse than predicting no change, with a mean error of 1.2 eV on six junctions, whose values were derived from valence offsets and gaps, or from tunnelling fits that their authors call underestimates (Kim et al., 2017 and 2019; Cho et al., 2021). Alloys and the gaps are unchecked.", "properties": {"barrier for holes": {"bar": "missed, with too few cases, an error in a change of 0.43 eV, against a bar of 0.35 and 0.73 for predicting no change, and an error in a value of 0.58 eV, against a bar of 0.17", "least_change_taken_as_resolved": "0.75 eV"}}, "failed": {"barrier for electrons": "an error in a change of 0.83 eV, against a bar of 0.13 and 0.27 for predicting no change"}}, "warnings": "An alloy is one small ordered cell, the interfaces are undoped, and the atoms don't vibrate. Whether a layer could be grown, or would relax its strain, separate or take another structure, is untested. Each bulk layer keeps a centre of inversion, so a ferroelectric is calculated unpolarised. The superlattice's free planes can polarise. In five junctions with a titanate, barring their moves in the plane changed the r²SCAN line-up by up to 0.05 eV. Relaxed in the DFT code's r²SCAN, eleven alloys' lattice constants lay from 0.1% below to 0.8% above the interpolated ones, so an alloy's strains can be out by that much. Two B cations in equal amounts are in rock-salt order, whose gap may be far from a random alloy's. The layers share an AO plane at one interface and a BO₂ plane at the other, and the barriers are the mean of the two. Those planes leave no charge even where the cations' valences differ, so any electron gas is left out.", "definitions": "The barrier for electrons is the second layer's conduction edge less the first's, and that for holes is the first's valence edge less the second's. Of the four methods, the last is the result, and the only one that the check against measurements speaks of. The substrate only sets the lattice in the plane. Strain is positive under tension, against a lattice that in an alloy is interpolated linearly between calculated ones.", "barriers_from_the_first_layer_into_the_second_eV": {"r²SCAN": {"electrons": 3.645, "holes": 0.373}, "HSE06": {"electrons": 3.787, "holes": 0.606}, "dielectric-dependent hybrid": {"electrons": 3.875, "holes": 0.722}, "that hybrid with spin–orbit coupling": {"electrons": 3.891, "holes": 0.733}}, "calculated_alignment": "straddling (type I)", "layers": [{"material": "Sr₀.₅Pb₀.₅GeO₃", "is_an_ordered_model_of_an_alloy": true, "strains_along_the_cell_vectors_in_the_plane_percent": [1.94, 1.94], "principal_strains_in_the_plane_percent": [1.94, 1.94], "strain_along_the_growth_percent": -1.45, "mean_bonds_A": {"Ge–O": 1.927}, "mean_B_O_B_angles_degrees": {"in the plane": 176.7, "across the plane": 175.7}, "electronic_permittivity_r2scan": 5.33, "share_of_exact_exchange": 0.188, "orbitals_of_the_edges_r2scan": {"valence": {"O 2s": 0.005, "O 2p": 0.615, "Ge 4p": 0.016, "Pb 6s": 0.363}, "conduction": {"O 2s": 0.202, "O 2p": 0.173, "Ge 4s": 0.622}}, "gap_eV": {"r²SCAN": 0.384, "HSE06": 1.041, "dielectric-dependent hybrid": 1.224, "that hybrid with spin–orbit coupling": 1.198}, "structure_before_relaxing_A": {"symbols": ["O", "O", "O", "O", "O", "O", "O", "O", "O", "O", "O", "O", "Ge", "Ge", "Ge", "Ge", "Sr", "Pb", "Sr", "Pb"], "cell": [[5.509, 0.0, 0.0], [0.0, 5.509, 0.0], [0.0, 0.0, 7.55526]], "positions": [[1.239525, 1.514975, -0.188867], [3.994025, 1.239525, 0.188867], [1.514975, 4.269475, -0.188867], [4.269475, 3.994025, 0.188867], [0.275471, 0.0, 1.888815], [2.479029, 2.7545, 1.888815], [1.239525, 1.514975, 3.966497], [3.994025, 1.239525, 3.588763], [1.514975, 4.269475, 3.966497], [4.269475, 3.994025, 3.588763], [-0.275471, 0.0, 5.666445], [3.029971, 2.7545, 5.666445], [0.0, 0.0, 0.0], [2.7545, 2.7545, 0.0], [0.0, 0.0, 3.77763], [2.7545, 2.7545, 3.77763], [2.7545, 0.0, 1.888815], [0.0, 2.7545, 1.888815], [2.7545, 0.0, 5.666445], [0.0, 2.7545, 5.666445]]}, "structure_after_relaxing_A": {"symbols": ["O", "O", "O", "O", "O", "O", "O", "O", "O", "O", "O", "O", "Ge", "Ge", "Ge", "Ge", "Sr", "Pb", "Sr", "Pb"], "cell": [[5.509, 0.0, 0.0], [0.0, 5.509, 0.0], [0.0, 0.0, 7.532172]], "positions": [[1.396733, 1.357901, 7.487508], [4.112174, 1.357486, 0.052793], [1.396826, 4.151514, 7.479379], [4.112267, 4.151099, 0.044664], [0.076092, -0.005303, 1.883043], [2.691319, 2.760811, 1.883043], [1.396733, 1.357901, 3.810749], [4.112174, 1.357486, 3.713293], [1.396826, 4.151514, 3.818879], [4.112267, 4.151099, 3.721422], [5.432908, 0.005303, 5.649129], [2.817681, 2.748189, 5.649129], [0.0, -0.0, 0.0], [2.7545, 2.7545, 0.0], [0.0, -0.0, 3.766086], [2.7545, 2.7545, 3.766086], [2.744919, -0.001001, 1.883043], [-0.008279, 2.7537, 1.883043], [2.764081, 0.001001, 5.649129], [0.008279, 2.7553, 5.649129]]}}, {"material": "LaGaO₃", "is_an_ordered_model_of_an_alloy": false, "strains_along_the_cell_vectors_in_the_plane_percent": [0.0, 0.0], "principal_strains_in_the_plane_percent": [0.0, 0.0], "strain_along_the_growth_percent": -0.03, "mean_bonds_A": {"Ga–O": 1.98}, "mean_B_O_B_angles_degrees": {"in the plane": 159.9, "across the plane": 157.8}, "electronic_permittivity_r2scan": 4.63, "share_of_exact_exchange": 0.216, "orbitals_of_the_edges_r2scan": {"valence": {"O 2p": 0.931, "La 5p": 0.015, "La 5d": 0.041, "La 4f": 0.008}, "conduction": {"O 2s": 0.252, "O 2p": 0.09, "Ga 4s": 0.513, "La 5s": 0.013, "La 6s": 0.073, "La 5d": 0.049, "La 4f": 0.009}}, "gap_eV": {"r²SCAN": 4.402, "HSE06": 5.435, "dielectric-dependent hybrid": 5.822, "that hybrid with spin–orbit coupling": 5.822}, "structure_before_relaxing_A": {"symbols": ["O", "O", "O", "O", "O", "O", "O", "O", "O", "O", "O", "O", "Ga", "Ga", "Ga", "Ga", "La", "La", "La", "La"], "cell": [[5.509, 0.0, 0.0], [0.0, 5.509, 0.0], [0.0, 0.0, 7.79]], "positions": [[1.239525, 1.514975, -0.194773], [3.994025, 1.239525, 0.194773], [1.514975, 4.269475, -0.194773], [4.269475, 3.994025, 0.194773], [0.275418, 0.0, 1.9475], [2.479082, 2.7545, 1.9475], [1.239525, 1.514975, 4.089773], [3.994025, 1.239525, 3.700227], [1.514975, 4.269475, 4.089773], [4.269475, 3.994025, 3.700227], [-0.275418, 0.0, 5.8425], [3.029918, 2.7545, 5.8425], [0.0, 0.0, 0.0], [2.7545, 2.7545, 0.0], [0.0, 0.0, 3.895], [2.7545, 2.7545, 3.895], [2.7545, 0.0, 1.9475], [0.0, 2.7545, 1.9475], [2.7545, 0.0, 5.8425], [0.0, 2.7545, 5.8425]]}, "structure_after_relaxing_A": {"symbols": ["O", "O", "O", "O", "O", "O", "O", "O", "O", "O", "O", "O", "Ga", "Ga", "Ga", "Ga", "La", "La", "La", "La"], "cell": [[5.509, 0.0, 0.0], [0.0, 5.509, 0.0], [0.0, 0.0, 7.788001]], "positions": [[1.243878, 1.513764, 7.500747], [3.998378, 1.240736, 0.287254], [1.510622, 4.268264, 7.500747], [4.265122, 3.995236, 0.287254], [0.379071, 0.049131, 1.947], [2.375429, 2.803631, 1.947], [1.243878, 1.513764, 4.181254], [3.998378, 1.240736, 3.606747], [1.510622, 4.268264, 4.181254], [4.265122, 3.995236, 3.606747], [5.129929, -0.049131, 5.841001], [3.133571, 2.705369, 5.841001], [0.0, 0.0, 0.0], [2.7545, 2.7545, 0.0], [0.0, 0.0, 3.894], [2.7545, 2.7545, 3.894], [2.785178, -0.117727, 1.947], [-0.030678, 2.636773, 1.947], [2.723822, 0.117727, 5.841001], [0.030678, 2.872227, 5.841001]]}}], "superlattice": {"thicknesses_A": {"LaGaO₃": 21.4, "Sr₀.₅Pb₀.₅GeO₃": 24.5}, "atoms_held": [1, 3, 6, 8, 11, 14, 17, 20, 23, 26, 29, 31, 34, 36, 39, 42, 45, 48, 51, 53, 56, 59, 63, 66, 70, 73, 76, 79, 82, 85, 89, 92, 95, 98, 102, 105, 108, 111, 115, 118], "structure_before_relaxing_A": {"symbols": ["O", "O", "O", "O", "O", "O", "O", "O", "O", "O", "O", "O", "O", "O", "O", "O", "O", "O", "O", "O", "O", "O", "O", "O", "O", "O", "O", "O", "O", "O", "O", "O", "O", "Ga", "Ga", "Ga", "Ga", "Ga", "Ga", "Ga", "Ga", "Ga", "Ga", "Ga", "La", "La", "La", "La", "La", "La", "La", "La", "La", "La", "La", "O", "O", "O", "O", "O", "O", "O", "O", "O", "O", "O", "O", "O", "O", "O", "O", "O", "O", "O", "O", "O", "O", "O", "O", "O", "O", "O", "O", "O", "O", "O", "O", "O", "O", "O", "O", "O", "O", "O", "Ge", "Ge", "Ge", "Ge", "Ge", "Ge", "Ge", "Ge", "Ge", "Ge", "Ge", "Ge", "Ge", "Sr", "Sr", "Sr", "Pb", "Pb", "Pb", "Sr", "Sr", "Sr", "Sr", "Pb", "Pb", "Pb"], "cell": [[5.509, 0.0, 0.0], [0.0, 5.509, 0.0], [0.0, 0.0, 45.896562]], "positions": [[1.243878, 1.513764, 45.609308], [1.243878, 1.513764, 7.500747], [1.243878, 1.513764, 15.288748], [3.998378, 1.240736, 8.075255], [3.998378, 1.240736, 15.863256], [1.510622, 4.268264, 45.609308], [1.510622, 4.268264, 7.500747], [1.510622, 4.268264, 15.288748], [4.265122, 3.995236, 8.075255], [4.265122, 3.995236, 15.863256], [0.379071, 0.049131, 1.947], [0.379071, 0.049131, 9.735001], [0.379071, 0.049131, 17.523002], [2.375429, 2.803631, 1.947], [2.375429, 2.803631, 9.735001], [2.375429, 2.803631, 17.523002], [1.243878, 1.513764, 4.181254], [1.243878, 1.513764, 11.969255], [1.243878, 1.513764, 19.757256], [3.998378, 1.240736, 3.606747], [3.998378, 1.240736, 11.394748], [3.998378, 1.240736, 19.182749], [1.510622, 4.268264, 4.181254], [1.510622, 4.268264, 11.969255], [1.510622, 4.268264, 19.757256], [4.265122, 3.995236, 3.606747], [4.265122, 3.995236, 11.394748], [4.265122, 3.995236, 19.182749], [5.129929, 5.459869, 5.841001], [5.129929, 5.459869, 13.629002], [3.133571, 2.705369, 5.841001], [3.133571, 2.705369, 13.629002], [3.133571, 2.705369, 21.417003], [0.0, 0.0, 0.0], [0.0, 0.0, 7.788001], [0.0, 0.0, 15.576002], [2.7545, 2.7545, 7.788001], [2.7545, 2.7545, 15.576002], [0.0, 0.0, 3.894], [0.0, 0.0, 11.682001], [0.0, 0.0, 19.470002], [2.7545, 2.7545, 3.894], [2.7545, 2.7545, 11.682001], [2.7545, 2.7545, 19.470002], [2.785178, 5.391273, 1.947], [2.785178, 5.391273, 9.735001], [2.785178, 5.391273, 17.523002], [5.478322, 2.636773, 1.947], [5.478322, 2.636773, 9.735001], [5.478322, 2.636773, 17.523002], [2.723822, 0.117727, 5.841001], [2.723822, 0.117727, 13.629002], [0.030678, 2.872227, 5.841001], [0.030678, 2.872227, 13.629002], [0.030678, 2.872227, 21.417003], [1.396733, 1.357901, 23.255382], [1.396733, 1.357901, 30.787554], [1.396733, 1.357901, 38.319726], [4.112174, 1.357486, 23.352839], [4.112174, 1.357486, 30.885011], [4.112174, 1.357486, 38.417183], [4.112174, 1.357486, 0.052793], [1.396826, 4.151514, 23.247253], [1.396826, 4.151514, 30.779425], [1.396826, 4.151514, 38.311597], [4.112267, 4.151099, 23.34471], [4.112267, 4.151099, 30.876882], [4.112267, 4.151099, 38.409054], [4.112267, 4.151099, 0.044664], [0.076092, 5.503697, 25.183089], [0.076092, 5.503697, 32.715261], [0.076092, 5.503697, 40.247433], [2.691319, 2.760811, 25.183089], [2.691319, 2.760811, 32.715261], [2.691319, 2.760811, 40.247433], [1.396733, 1.357901, 27.110795], [1.396733, 1.357901, 34.642967], [1.396733, 1.357901, 42.175139], [4.112174, 1.357486, 27.013339], [4.112174, 1.357486, 34.545511], [4.112174, 1.357486, 42.077683], [1.396826, 4.151514, 27.118925], [1.396826, 4.151514, 34.651097], [1.396826, 4.151514, 42.183269], [4.112267, 4.151099, 27.021468], [4.112267, 4.151099, 34.55364], [4.112267, 4.151099, 42.085812], [5.432908, 0.005303, 21.417003], [5.432908, 0.005303, 28.949175], [5.432908, 0.005303, 36.481347], [5.432908, 0.005303, 44.013519], [2.817681, 2.748189, 28.949175], [2.817681, 2.748189, 36.481347], [2.817681, 2.748189, 44.013519], [0.0, 0.0, 23.300046], [0.0, 0.0, 30.832218], [0.0, 0.0, 38.36439], [2.7545, 2.7545, 23.300046], [2.7545, 2.7545, 30.832218], [2.7545, 2.7545, 38.36439], [2.7545, 2.7545, 0.0], [0.0, 0.0, 27.066132], [0.0, 0.0, 34.598304], [0.0, 0.0, 42.130476], [2.7545, 2.7545, 27.066132], [2.7545, 2.7545, 34.598304], [2.7545, 2.7545, 42.130476], [2.744919, 5.507999, 25.183089], [2.744919, 5.507999, 32.715261], [2.744919, 5.507999, 40.247433], [5.500721, 2.7537, 25.183089], [5.500721, 2.7537, 32.715261], [5.500721, 2.7537, 40.247433], [2.764081, 0.001001, 21.417003], [2.764081, 0.001001, 28.949175], [2.764081, 0.001001, 36.481347], [2.764081, 0.001001, 44.013519], [0.008279, 2.7553, 28.949175], [0.008279, 2.7553, 36.481347], [0.008279, 2.7553, 44.013519]]}, "structure_after_relaxing_A": {"symbols": ["O", "O", "O", "O", "O", "O", "O", "O", "O", "O", "O", "O", "O", "O", "O", "O", "O", "O", "O", "O", "O", "O", "O", "O", "O", "O", "O", "O", "O", "O", "O", "O", "O", "Ga", "Ga", "Ga", "Ga", "Ga", "Ga", "Ga", "Ga", "Ga", "Ga", "Ga", "La", "La", "La", "La", "La", "La", "La", "La", "La", "La", "La", "O", "O", "O", "O", "O", "O", "O", "O", "O", "O", "O", "O", "O", "O", "O", "O", "O", "O", "O", "O", "O", "O", "O", "O", "O", "O", "O", "O", "O", "O", "O", "O", "O", "O", "O", "O", "O", "O", "O", "Ge", "Ge", "Ge", "Ge", "Ge", "Ge", "Ge", "Ge", "Ge", "Ge", "Ge", "Ge", "Ge", "Sr", "Sr", "Sr", "Pb", "Pb", "Pb", "Sr", "Sr", "Sr", "Sr", "Pb", "Pb", "Pb"], "cell": [[5.509, 0.0, 0.0], [0.0, 5.509, 0.0], [0.0, 0.0, 45.896562]], "positions": [[1.484612, 1.333346, 45.865628], [1.243878, 1.513764, 7.500747], [1.220894, 1.531842, 15.295337], [3.998378, 1.240736, 8.075255], [3.971627, 1.211109, 15.858531], [1.380948, 4.043897, 45.867507], [1.510622, 4.268264, 7.500747], [1.528931, 4.285569, 15.300421], [4.265122, 3.995236, 8.075255], [4.282194, 3.972633, 15.861609], [0.262965, 0.020134, 1.946993], [0.379071, 0.049131, 9.735001], [0.347921, 0.038898, 17.512236], [2.480216, 2.762296, 1.937553], [2.375429, 2.803631, 9.735001], [2.407336, 2.782069, 17.509428], [1.205364, 1.560066, 4.120954], [1.243878, 1.513764, 11.969255], [1.237605, 1.484159, 19.683847], [3.946334, 1.200885, 3.658571], [3.998378, 1.240736, 11.394748], [4.032191, 1.269035, 19.246602], [1.552838, 4.310811, 4.120192], [1.510622, 4.268264, 11.969255], [1.422198, 4.172314, 19.665675], [4.312986, 3.948793, 3.652313], [4.265122, 3.995236, 11.394748], [4.220065, 4.007978, 19.262669], [5.149806, 5.460182, 5.840986], [5.129929, 5.459869, 13.629002], [3.115402, 2.708345, 5.846772], [3.133571, 2.705369, 13.629002], [3.005055, 2.744914, 21.470227], [0.020628, -0.021597, 0.006962], [0.0, 0.0, 7.788001], [-0.007629, -0.000936, 15.574721], [2.7545, 2.7545, 7.788001], [2.759689, 2.750725, 15.574419], [-0.023757, 0.012796, 3.893328], [0.0, 0.0, 11.682001], [0.015997, -0.021992, 19.458255], [2.77662, 2.766452, 3.906098], [2.7545, 2.7545, 11.682001], [2.719897, 2.7281, 19.456086], [2.735095, 5.465213, 1.940653], [2.785178, 5.391273, 9.735001], [2.775975, 5.39336, 17.542784], [5.507827, 2.706978, 1.927555], [5.478322, 2.636773, 9.735001], [5.489108, 2.645614, 17.541037], [2.724753, 0.127648, 5.839362], [2.723822, 0.117727, 13.629002], [0.030619, 2.882574, 5.83694], [0.030678, 2.872227, 13.629002], [0.006332, 2.782935, 21.35261], [1.368991, 1.383265, 23.129023], [1.396733, 1.357901, 30.787554], [1.394635, 1.353574, 38.302383], [4.139929, 1.383735, 23.419426], [4.112174, 1.357486, 30.885011], [4.111983, 1.350655, 38.429072], [4.115136, 1.423619, 0.270095], [1.363379, 4.105739, 23.131242], [1.396826, 4.151514, 30.779425], [1.396541, 4.149971, 38.296693], [4.123382, 4.133938, 23.429601], [4.112267, 4.151099, 30.876882], [4.113976, 4.147784, 38.422597], [4.050019, 4.116337, 0.264963], [0.165554, 5.504595, 25.174956], [0.076092, 5.503697, 32.715261], [0.117276, 5.502695, 40.255151], [2.621308, 2.748562, 25.180212], [2.691319, 2.760811, 32.715261], [2.654172, 2.750154, 40.241919], [1.402052, 1.352902, 27.147198], [1.396733, 1.357901, 34.642967], [1.400871, 1.357383, 42.226532], [4.114002, 1.353153, 26.978895], [4.112174, 1.357486, 34.545511], [4.108759, 1.352909, 42.035781], [1.402025, 4.15352, 27.147209], [1.396826, 4.151514, 34.651097], [1.400469, 4.13214, 42.226381], [4.113877, 4.152015, 26.980074], [4.112267, 4.151099, 34.55364], [4.112372, 4.131027, 42.036436], [5.290347, -0.026748, 21.476388], [5.410137, 0.00133, 28.94711], [5.432908, 0.005303, 36.481347], [5.351896, -0.012451, 43.979499], [2.843366, 2.750419, 28.946027], [2.817681, 2.748189, 36.481347], [2.915345, 2.7477, 44.019873], [-0.029079, 0.00575, 23.298485], [0.0, 0.0, 30.832218], [0.004111, -0.006194, 38.36665], [2.768256, 2.755956, 23.297116], [2.7545, 2.7545, 30.832218], [2.749499, 2.748599, 38.367359], [2.735838, 2.732287, 0.027241], [0.009543, 0.001582, 27.063867], [0.0, 0.0, 34.598304], [-0.014039, -0.016891, 42.139058], [2.741072, 2.753091, 27.063728], [2.7545, 2.7545, 34.598304], [2.769986, 2.739251, 42.133896], [2.743397, 5.510068, 25.180417], [2.744919, 5.507999, 32.715261], [2.741013, 5.497551, 40.247197], [5.484205, 2.760308, 25.196645], [5.500721, 2.7537, 32.715261], [5.499151, 2.740353, 40.241973], [2.737561, 0.015652, 21.353975], [2.768079, -0.000149, 28.951075], [2.764081, 0.001001, 36.481347], [2.75776, -0.024861, 44.01991], [0.00319, 2.756275, 28.95718], [0.008279, 2.7553, 36.481347], [0.033162, 2.733989, 43.975885]]}}, "run_times": ["r²SCAN relaxation of a strained layer in the DFT code, 2 runs (20 atoms): 51 to 64 s each on 16 vCPUs (Intel Xeon).", "r²SCAN bands and permittivity of a strained layer in the DFT code (20 atoms): 144 s on 16 vCPUs (Intel Xeon).", "r²SCAN, HSE06, dielectric-dependent hybrid and spin–orbit levels of a strained layer in the DFT code, 2 runs (20 atoms): 123 to 242 s each on 16 vCPUs (AMD EPYC, Intel Xeon).", "r²SCAN relaxation of a strained layer in the DFT code, 2 runs (20 atoms): 37 s each on 16 vCPUs (AMD EPYC).", "r²SCAN bands and permittivity of a strained layer in the DFT code (20 atoms): 237 s on 16 vCPUs (AMD EPYC).", "r²SCAN relaxation of the superlattice (120 atoms): 315 s on 16 vCPUs (Intel Xeon)."]}